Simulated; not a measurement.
{"formula": "TiCrMnAl", "space_group": "F-43m", "property": "orbital make-up of the electronic states", "method": {"name": "r²SCAN, with Löwdin's projections of the states", "program": "our DFT code", "known_error": "In our tests on 61 crystals, our DFT code and VASP agreed within 0.05 eV on a centre and 1 point on a share nine times in ten, but another choice of orbitals often changes a share by 10 to 60% of itself, and typically moves a centre by 0.1 eV, or by 0.3 for an early metal's d and 0.7 for a metal's p."}, "notes": ["Our DFT code projects the states on free atoms' orbitals, made orthogonal by Löwdin's method, and our own script averages over energy, so counts and shares are approximate.", "A shell's centre is the mean energy of the middle 80% of its filled states, over all its element's atoms, and its marks are the means around their 10% and 90% points. Its count includes its share of the bonds, so a formally empty shell has one too.", "Energies are from the Fermi level, and states are counted down to −12 eV, or −17 for Ti 3d, Cr 3d and Al 3p. A shell may have gaps between its marks, so its centre is a mean and needn't be a level. Weight in a distant band can pull a mark far out, and the centre too.", "Densities of states are of both spins, and are converged to about 5%, except beside narrow peaks and in dips. Those at the Fermi level are averaged over about 0.1 eV, so beside a steep edge they take in its tail.", "The rest of the states lies in shells that aren't named, such as most elements' outer s, or in no orbital, as between the atoms. Most metals' empty p shells aren't projected on, so their neighbours' counts and shares take in part of that weight.", "The remaining notes are on the crystal's structure and ground state.", "r²SCAN puts the magnetic metals Cr, Fe and Co too low in energy beside many of their compounds, so one that has been made can seem unstable, most of all where that element is among its competing phases.", "r²SCAN can give a metal moments that are too large, or that the real one lacks, and can choose the wrong order."], "caution": "The crystal's structure or ground state is in some doubt; see the notes after the results.", "structure": {"cell": {"a": 6.049}, "sites": [["Ti", "4a", 0, 0, 0], ["Cr", "4c", 0.25, 0.25, 0.25], ["Mn", "4d", 0.75, 0.75, 0.75], ["Al", "4b", 0.5, 0.5, 0.5]], "relaxed_in": "r²SCAN", "starting_structure": "a calculated one from the Open Quantum Materials Database"}, "values": {"filled_shells": {"Ti 3d": {"electrons_per_atom": 3.0, "centre_eV": -1.58, "lower_mark_eV": -4.0, "upper_mark_eV": -0.3}, "Cr 3d": {"electrons_per_atom": 5.1, "centre_eV": -2.02, "lower_mark_eV": -3.7, "upper_mark_eV": -0.8}, "Mn 3d": {"electrons_per_atom": 5.9, "centre_eV": -1.85, "lower_mark_eV": -3.8, "upper_mark_eV": -0.5}, "Al 3p": {"electrons_per_atom": 2.7, "centre_eV": -2.77, "lower_mark_eV": -4.9, "upper_mark_eV": -0.8}}, "states_at_the_fermi_level_per_eV_per_atom": 0.44, "mean_states_per_eV_per_atom_in_ranges_from_the_fermi_level": {"−1.5 to 0 eV": 1.17, "−0.3 to 0 eV": 0.59, "0 to 0.3 eV": 0.21, "0 to 1.5 eV": 0.7}, "shares_at_the_fermi_level_percent": {"Mn 3d": 51, "Ti 3d": 25, "Cr 3d": 13, "Al 3p": 4, "the rest": 8}, "states_at_the_fermi_level_per_eV_per_atom_of_its_element": {"Ti 3d": 0.43, "Cr 3d": 0.23, "Mn 3d": 0.91, "Al 3p": 0.062}}, "ground_state": {"method": "r²SCAN", "program": "our DFT code", "energy_above_hull_meV_per_atom": 75, "magnetic_order": "ferrimagnetic", "kind_of_order_is_decided_in_this_method": false}, "notes_on_the_results": {"notes": ["Within 1.5 eV of the Fermi level the density of states, per eV and atom and averaged over about 0.1 eV, is highest (1.61) at −1.15 eV. It stays above half of that from −2.78 to −0.33 eV, which reaches beyond those 1.5 eV. Within 1.5 eV of the Fermi level it is lowest (0.049) at +0.25 eV.", "The remaining notes are on the crystal's structure and ground state.", "The magnetic order is undecided, since the lowest states are too close to rank with confidence.", "In its magnetic order, a distortion shifts atoms by up to 0.05 Å, which is averaged out in the structure that is given."]}, "run_times": {"this_property": ["Our DFT code, r²SCAN single point with density of states (16 atoms, 6×6×6 k-mesh, 11×11×11 k-mesh for the density of states, spin-polarised): 61 s on 16 vCPUs (AMD EPYC)."]}}